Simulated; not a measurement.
{"series": "V adatoms on metals' bcc (211) faces", "what_changes": "the substrate's metal", "about": "These values are gathered from the members' own records, and the series may have further members that aren't given here. A pair of members is compared in the methods that have both. The methods disagree on it if two put it in opposite orders, each by more than any stated margin, and it's otherwise too close to tell if one is within that margin. Signs are counted likewise. A percentage is null where the mean size is within the margin. Agreement between methods doesn't show that they're right.", "quantities": [{"quantity": "barrier for hopping, in the easiest direction, in eV", "methods_and_checks": ["Plane-wave PAW in the DFT code. Sites and paths were searched on a learned potential that was corrected to each member's first method, and were converged in every semilocal one, while any hybrid's values are single points. A barrier for hopping is the highest saddle on the lowest route that was found from the adatom's lowest site to a copy of it, less that site's energy. On flat faces, mostly of metals, r²SCAN+rVV10's barriers have a median error of 26% against 87 measurements, which misses our mark of 20%."], "members": [{"member": "Mo(211)", "note": "Its own record lists a doubt.", "r²SCAN+rVV10": 0.438, "PBEsol": 0.496, "RPBE": 0.454}, {"member": "W(211)", "note": "Its own record lists a doubt.", "PBEsol": 0.618, "r²SCAN+rVV10": 0.535, "RPBE": 0.58}], "agreement": {"margin": 0.02, "all methods": {"on_each_member's_sign": {"agree": 2, "disagree": 0}, "on_each_pair's_order": {"agree": 1, "disagree": 0}}, "PBEsol against r²SCAN+rVV10": {"on_each_member's_sign": {"agree": 2, "disagree": 0}, "on_each_pair's_order": {"agree": 1, "disagree": 0}, "mean_difference": 0.0705, "mean_absolute_difference_as_percent_of_the_mean_size": 14.5, "mean_absolute_difference_in_changes_between_members_as_percent_of_their_mean_size": 25.8}, "RPBE against r²SCAN+rVV10": {"on_each_member's_sign": {"agree": 2, "disagree": 0}, "on_each_pair's_order": {"agree": 1, "disagree": 0}, "mean_difference": 0.0305, "mean_absolute_difference_as_percent_of_the_mean_size": 6.3, "mean_absolute_difference_in_changes_between_members_as_percent_of_their_mean_size": 29.9}}}, {"quantity": "barrier for hopping, in any other direction, in eV", "methods_and_checks": ["Plane-wave PAW in the DFT code. Sites and paths were searched on a learned potential that was corrected to each member's first method, and were converged in every semilocal one, while any hybrid's values are single points. A barrier for hopping is the highest saddle on the lowest route that was found from the adatom's lowest site to a copy of it, less that site's energy. On flat faces, mostly of metals, r²SCAN+rVV10's barriers have a median error of 26% against 87 measurements, which misses our mark of 20%."], "members": [{"member": "Mo(211)", "note": "Its own record lists a doubt.", "r²SCAN+rVV10": 1.868, "PBEsol": 2.122, "RPBE": 1.846}, {"member": "W(211)", "note": "Its own record lists a doubt.", "PBEsol": 2.398, "r²SCAN+rVV10": 1.951, "RPBE": 1.979}], "agreement": {"margin": 0.02, "all methods": {"on_each_member's_sign": {"agree": 2, "disagree": 0}, "on_each_pair's_order": {"agree": 1, "disagree": 0}}, "PBEsol against r²SCAN+rVV10": {"on_each_member's_sign": {"agree": 2, "disagree": 0}, "on_each_pair's_order": {"agree": 1, "disagree": 0}, "mean_difference": 0.35, "mean_absolute_difference_as_percent_of_the_mean_size": 18.4, "mean_absolute_difference_in_changes_between_members_as_percent_of_their_mean_size": 232.5}, "RPBE against r²SCAN+rVV10": {"on_each_member's_sign": {"agree": 2, "disagree": 0}, "on_each_pair's_order": {"agree": 1, "disagree": 0}, "mean_difference": 0.003, "mean_absolute_difference_as_percent_of_the_mean_size": 1.3, "mean_absolute_difference_in_changes_between_members_as_percent_of_their_mean_size": 60.2}}}, {"quantity": "barrier for exchange with a surface atom, in eV", "methods_and_checks": ["Plane-wave PAW in the DFT code. Sites and paths were searched on a learned potential that was corrected to each member's first method, and were converged in every semilocal one, while any hybrid's values are single points. In an exchange the adatom takes a surface atom's place, and that atom becomes the adatom. On flat faces, mostly of metals, r²SCAN+rVV10's barriers have a median error of 26% against 87 measurements, which misses our mark of 20%."], "members": [{"member": "Mo(211)", "note": "Its own record lists a doubt.", "r²SCAN+rVV10": 1.341, "PBEsol": 1.074, "RPBE": 1.035}, {"member": "W(211)", "note": "Its own record lists a doubt.", "PBEsol": 1.846, "r²SCAN+rVV10": 2.115, "RPBE": 1.797}], "agreement": {"margin": 0.02, "all methods": {"on_each_member's_sign": {"agree": 2, "disagree": 0}, "on_each_pair's_order": {"agree": 1, "disagree": 0}}, "PBEsol against r²SCAN+rVV10": {"on_each_member's_sign": {"agree": 2, "disagree": 0}, "on_each_pair's_order": {"agree": 1, "disagree": 0}, "mean_difference": -0.268, "mean_absolute_difference_as_percent_of_the_mean_size": 15.5, "mean_absolute_difference_in_changes_between_members_as_percent_of_their_mean_size": 0.3}, "RPBE against r²SCAN+rVV10": {"on_each_member's_sign": {"agree": 2, "disagree": 0}, "on_each_pair's_order": {"agree": 1, "disagree": 0}, "mean_difference": -0.312, "mean_absolute_difference_as_percent_of_the_mean_size": 18.1, "mean_absolute_difference_in_changes_between_members_as_percent_of_their_mean_size": 1.6}}}, {"quantity": "adsorption energy, in eV", "methods_and_checks": ["Plane-wave PAW in the DFT code. Sites and paths were searched on a learned potential that was corrected to each member's first method, and were converged in every semilocal one, while any hybrid's values are single points. An adsorption energy is from the clean slab and the free atom, and is negative where the atom binds. Against 26 measured adsorption energies of metal atoms, nearly all on metals, r²SCAN+rVV10's median error is 26% (0.53 eV; always guessing the measured median gives 15%), and it binds too strongly in 21. That misses our mark of 10%."], "members": [{"member": "Mo(211)", "note": "Its own record lists a doubt.", "r²SCAN+rVV10": -4.597, "PBEsol": -5.478, "RPBE": -4.389}, {"member": "W(211)", "note": "Its own record lists a doubt.", "PBEsol": -5.847, "r²SCAN+rVV10": -4.992, "RPBE": -4.779}], "agreement": {"margin": 0.02, "all methods": {"on_each_member's_sign": {"agree": 2, "disagree": 0}, "on_each_pair's_order": {"agree": 1, "disagree": 0}}, "PBEsol against r²SCAN+rVV10": {"on_each_member's_sign": {"agree": 2, "disagree": 0}, "on_each_pair's_order": {"agree": 1, "disagree": 0}, "mean_difference": -0.868, "mean_absolute_difference_as_percent_of_the_mean_size": 18.1, "mean_absolute_difference_in_changes_between_members_as_percent_of_their_mean_size": 6.6}, "RPBE against r²SCAN+rVV10": {"on_each_member's_sign": {"agree": 2, "disagree": 0}, "on_each_pair's_order": {"agree": 1, "disagree": 0}, "mean_difference": 0.211, "mean_absolute_difference_as_percent_of_the_mean_size": 4.4, "mean_absolute_difference_in_changes_between_members_as_percent_of_their_mean_size": 1.3}}}]}